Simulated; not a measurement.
{"formula": "C16H8S3", "space_group": "Pmn2_1", "property": "band gap under pressure", "method": {"name": "r²SCAN+rVV10, from cells of slightly less and more volume with the shape and atoms relaxed, at 0 K", "program": "dft", "known_error": "In our tests of r²SCAN on nine mostly stiff crystals without moments, the gap's dE/d ln V was on average 1.0 eV from the measured one and its dE/dP 7 meV per GPa, though a soft crystal's error per GPa can be many times that."}, "notes": ["Its molecules, chains or layers are only weakly bound to one another, so the modulus, and any slope per GPa, is rough.", "The remaining notes are on the crystal's structure and ground state.", "In a crystal of molecules, the gap in r²SCAN+rVV10 was typically 35 to 45% narrower than by G₀W₀ in our tests."], "caution": "Some of these results are doubtful; see the notes after them.", "structure": {"cell": {"a": 25.529, "b": 6.027, "c": 3.849}, "sites": [["C", "4b", 0.0283, 0.2242, 0], ["C", "4b", 0.0491, 0.0247, 0.1407], ["C", "4b", 0.0624, 0.3853, 0.8718], ["C", "4b", 0.1021, 0.98, 0.1508], ["C", "4b", 0.1157, 0.3412, 0.8817], ["C", "4b", 0.1363, 0.1394, 0.0157], ["C", "4b", 0.192, 0.1295, 0.9828], ["C", "4b", 0.2125, 0.3139, 0.8327], ["H", "4b", 0.0473, 0.5382, 0.7621], ["H", "4b", 0.1172, 0.8256, 0.2553], ["H", "4b", 0.2155, -0.0103, 0.0662], ["H", "4b", 0.2531, 0.349, 0.7739], ["S", "2a", 0, 0.8444, 0.2809], ["S", "4b", 0.1658, 0.5101, 0.7282]], "relaxed_in": "r²SCAN+rVV10", "starting_structure": "a measured one from the Crystallography Open Database"}, "values": {"gap_slope_with_pressure_meV_per_GPa": -170, "gap_slope_with_log_volume_eV": 2.15, "least_direct_gap_slope_with_log_volume_eV": 0.12, "hydrostatic_bulk_modulus_GPa": 12.6}, "ground_state": {"method": "r²SCAN+rVV10", "program": "dft", "energy_above_hull_meV_per_atom": 166, "band_gap_eV": 2.29, "magnetic_order": "none"}, "notes_on_the_results": {"notes": ["With 2% less and more volume (steps of 0.02 in ln V), and the shape and atoms relaxed, the pressure changes by +0.27 and −0.23 GPa, which is a bulk modulus of 12.6 GPa. Each 1% of volume changes a by 0.10%, b by 0.41% and c by 0.49%.", "The r²SCAN+rVV10 gap changes by −44 meV when squeezed and by +42 meV when stretched, so dE/d ln V is 2.15 eV and dE/dP is −170.2 meV per GPa.", "The least direct gap changes by −2 meV when squeezed and by +3 meV when stretched, so its dE/d ln V is 0.12 eV and its dE/dP is −9.2 meV per GPa.", "A slope of under 1 eV in the volume is within the method's error, so even its sign is unsure."]}, "run_times": {"this_property": ["r²SCAN+rVV10 relaxation in a fixed cell, 6 runs (54 atoms, 60 k-points): from 27 s (1 step) to 1.8 min (7 steps) on 16 vCPUs (Intel Xeon), summing to 5.9 min.", "r²SCAN+rVV10 single point with band energies, 3 runs (54 atoms, 20 k-points, bands at 23 k-points): 12 to 25 s each on 16 vCPUs (Intel Xeon), summing to 59 s.", "Together these used 1.8 vCPU-hours."]}}